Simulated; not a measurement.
{"formula": "Ca2Au3Bi", "space_group": "P6/mmm", "property": "Mössbauer parameters", "of": {"nucleus": "197Au"}, "method": {"name": "r²SCAN", "program": "dft", "known_error": "Those of linear gold(I) were 11 to 38% too small, and those of square-planar gold(III) up to 1.9 mm/s off, most of all where the measured one is near zero."}, "notes": ["Spin–orbit coupling is left out, which can move the gradients at and beside Au and Bi. In our tests it moved some heavy elements' by next to nothing, and Bi's in Bi₂Se₃ by over half.", "The line was fitted to shifts from −1.47 to +2.45 mm/s, so one outside that range may be further off."], "values": {"sites": {"Au": {"isomer_shift_mm_per_s": null, "quadrupole_splitting_mm_per_s": 3.36, "Vzz_1e21_V_per_m2": 31.3, "asymmetry": 0.28, "Vzz_axis": "along c"}}}, "structure": {"cell": {"a": 9.681, "c": 3.562}, "sites": [["Ca", "1a", 0, 0, 0], ["Ca", "3f", 0.5, 0, 0], ["Au", "6m", 0.1624, 0.3248, 0.5], ["Bi", "2d", "1/3", "2/3", 0.5]], "relaxed_in": "r²SCAN", "starting_structure": "a calculated one from the Alexandria database"}, "ground_state": {"method": "r²SCAN", "program": "dft", "energy_above_hull_meV_per_atom": 99, "magnetic_order": "none"}, "notes_on_the_results": {"notes": ["The parameters are for atoms at rest. Velocities are for the γ ray of 77.3 keV. The splitting has the sign of eQVzz, for the ground level's tabulated quadrupole moment Q of +547 mb (Stone, IAEA, INDC(NDS)-0833, 2021).", "At Au the isomer shift comes out as +3.96 mm/s.", "By Löwdin's projections in the DFT code, Au's d orbitals hold 9.73 electrons, and dxy + dx²−y² − (dxz + dyz)/2 − dz² is −0.05, with z along the axis of Vzz. These counts move charge from anions to cations, so they compare only between sites with like neighbours, and to about 0.03 electron. A positive imbalance makes Vzz more positive, but uneven p orbitals, which aren't counted, often outweigh it.", "The isomer shift is against a source in Pt, from the density at the nucleus by a straight line that is fitted to the measured shifts of 12 sites. It misses those by nearly a fifth of their range, so the shift isn't given as a value."]}, "run_times": {"this_property": ["r²SCAN single point with electric field gradients (12 atoms, 882 k-points): 86 s on 4 vCPUs (Intel Xeon).", "r²SCAN single point with electric field gradients on a coarser k-mesh as a check (12 atoms, 350 k-points): 71 s on 4 vCPUs (Intel Xeon).", "r²SCAN single point (12 atoms, 350 k-points): 56 s on 4 vCPUs (Intel Xeon).", "Together these used 14 vCPU-minutes."]}}